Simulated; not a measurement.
{"material": "amorphous Zr₀.₉Al₀.₁O₁.₁₉N₀.₅₁ on GaN", "family": "amorphous insulators on GaN and silicon carbide", "design": {"channel": "GaN", "host": "Zr", "guest": "Al", "share": 0.1, "nitrogen": 0.3}, "what": "one periodic stack of amorphous Zr₀.₉Al₀.₁O₁.₁₉N₀.₅₁ and GaN(0001), with two interfaces", "formula": "Al4Ga120Zr36H18N142O54", "method": "Quenched from the melt with the learned potential PET-MAD, and partly relaxed in r²SCAN with the channel's inner planes held. The barriers use this stack's line-up, HSE06 edges for the channel, and dielectric-dependent PBE0 edges for the vibrating glass. The channel is two mirrored halves, whose backs are capped with hydrogen and face each other across a gap.", "check_against_measurements": {"summary": "Barriers for holes were compared with 18 photoemission values from three groups, mostly of simple oxides on GaN. A change of insulator within one group's values was 0.63 eV off, against 1.03 eV for predicting no change, but among the metal oxides alone it was hardly better than predicting no change. Barriers for electrons failed the same check (1.6 eV off, no better than no change), and oxynitrides, the interface's own dipole and the other properties are unchecked.", "properties": {"barrier for holes": {"bar": "missed, with an error in a change of 0.63 eV, where 0.5 was allowed and predicting no change gives 1.03", "least_change_taken_as_resolved": "0.65 eV"}}, "failed": {"barrier for electrons": "an error in a change of 1.63 eV, against a bar of 0.50 and 1.60 for predicting no change"}}, "known_limit": "Against 12 measured cases on GaN and SiC, ten of this method's conduction edges were within about 0.8 eV, as often high as low. MgO's was about 3 eV too low, and that of an oxide of Al and Ti 1.5 eV too high. So a change in the barrier for electrons between insulators was no better than predicting none.", "caveats": ["By our own rule, a cell is partly crystallised if its cations' strongest Bragg peak is over half a perfect crystal's. Glassy ones have 0.15 to 0.4 of it, and some lie between.", "The hybrid's gaps of these glasses can miss those of real films by about 2 eV either way. Silica's is 9.9 eV against a measured 8.9 (Afanas'ev and Stesmans, 2000), and MgO's barriers on GaN are 2.3 eV for holes and 0.1 for electrons, against a measured 1.2 and 2.8 (Supardan and colleagues, 2019)."], "against_photoemission": "This very pair wasn't compared. In the check's ZrO₂ on GaN, the insulator's conduction edge over the channel's valence edge is 0.32 eV below one group's measured value, and the barrier for holes is 0.75 eV above one group's measured value. Nitrogen moves the valence edge, and this design may miss by another amount.", "quench_ps": 13.8, "partly_crystallised": false, "strongest_bragg_peak_of_the_cations": 0.235, "barriers_ev": {"electrons": 0.302, "holes": 0.37}, "r2scan_gap_at_one_k_point_ev": 1.598, "largest_force_left_ev_angstrom": 0.295, "structure_from_learned_potential": {"lattice_angstrom": [[9.567, 5.524, 0.0], [-9.567, 5.524, 0.0], [0.0, 0.0, 44.669]], "sites_fractional": [["Ga", 0.0023, 0.5037, 0.6252], ["Ga", 0.168, 0.8335, 0.6288], ["Ga", 0.0008, 0.0022, 0.6303], ["Ga", 0.1727, 0.3369, 0.628], ["Ga", 0.3373, 0.6689, 0.6282], ["Ga", 0.333, 0.1645, 0.6308], ["Ga", 0.5094, 0.5012, 0.6317], ["Ga", 0.6682, 0.8351, 0.6252], ["Ga", 0.4993, 0.001, 0.6249], ["Ga", 0.6684, 0.3349, 0.628], ["Ga", 0.8373, 0.6717, 0.6303], ["Ga", 0.8357, 0.1705, 0.6277], ["N", 0.1696, 0.6688, 0.6129], ["N", 0.3319, 0.0011, 0.6135], ["N", 0.1688, 0.1673, 0.6148], ["N", 0.3411, 0.5019, 0.6151], ["N", 0.5016, 0.8355, 0.6122], ["N", 0.5, 0.3301, 0.6148], ["N", 0.6679, 0.6667, 0.6138], ["N", 0.8371, 0.0048, 0.6138], ["N", 0.6697, 0.1698, 0.6136], ["N", 0.8328, 0.5019, 0.6139], ["N", 0.0021, 0.8369, 0.6143], ["N", 0.0051, 0.3359, 0.6136], ["Ga", 0.1677, 0.6678, 0.5697], ["Ga", 0.3321, 0.0003, 0.57], ["Ga", 0.167, 0.1661, 0.5708], ["Ga", 0.3352, 0.5004, 0.5709], ["Ga", 0.4998, 0.833, 0.5692], ["Ga", 0.4993, 0.3327, 0.5708], ["Ga", 0.6664, 0.6654, 0.5704], ["Ga", 0.8347, 0.0009, 0.57], ["Ga", 0.6676, 0.1677, 0.5697], ["Ga", 0.8326, 0.5007, 0.57], ["Ga", 0.9999, 0.8337, 0.5707], ["Ga", 0.0012, 0.3335, 0.5698], ["N", 0.0, 0.5, 0.5557], ["N", 0.1667, 0.8333, 0.5557], ["N", 0.0, 0.0, 0.5557], ["N", 0.1667, 0.3333, 0.5557], ["N", 0.3333, 0.6667, 0.5557], ["N", 0.3333, 0.1667, 0.5557], ["N", 0.5, 0.5, 0.5557], ["N", 0.6667, 0.8333, 0.5557], ["N", 0.5, 0.0, 0.5557], ["N", 0.6667, 0.3333, 0.5557], ["N", 0.8333, 0.6667, 0.5557], ["N", 0.8333, 0.1667, 0.5557], ["Ga", 0.0, 0.5, 0.5118], ["Ga", 0.1667, 0.8333, 0.5118], ["Ga", 0.0, 0.0, 0.5118], ["Ga", 0.1667, 0.3333, 0.5118], ["Ga", 0.3333, 0.6667, 0.5118], ["Ga", 0.3333, 0.1667, 0.5118], ["Ga", 0.5, 0.5, 0.5118], ["Ga", 0.6667, 0.8333, 0.5118], ["Ga", 0.5, 0.0, 0.5118], ["Ga", 0.6667, 0.3333, 0.5118], ["Ga", 0.8333, 0.6667, 0.5118], ["Ga", 0.8333, 0.1667, 0.5118], ["N", 0.1667, 0.6667, 0.4975], ["N", 0.3333, 1.0, 0.4975], ["N", 0.1667, 0.1667, 0.4975], ["N", 0.3333, 0.5, 0.4975], ["N", 0.5, 0.8333, 0.4975], ["N", 0.5, 0.3333, 0.4975], ["N", 0.6667, 0.6667, 0.4975], ["N", 0.8333, 1.0, 0.4975], ["N", 0.6667, 0.1667, 0.4975], ["N", 0.8333, 0.5, 0.4975], ["N", 0.0, 0.8333, 0.4975], ["N", 1.0, 0.3333, 0.4975], ["Ga", 0.1667, 0.6667, 0.4537], ["Ga", 0.3333, 1.0, 0.4537], ["Ga", 0.1667, 0.1667, 0.4537], ["Ga", 0.3333, 0.5, 0.4537], ["Ga", 0.5, 0.8333, 0.4537], ["Ga", 0.5, 0.3333, 0.4537], ["Ga", 0.6667, 0.6667, 0.4537], ["Ga", 0.8333, 1.0, 0.4537], ["Ga", 0.6667, 0.1667, 0.4537], ["Ga", 0.8333, 0.5, 0.4537], ["Ga", 0.0, 0.8333, 0.4537], ["Ga", 1.0, 0.3333, 0.4537], ["N", 0.0, 0.5, 0.4394], ["N", 0.1667, 0.8333, 0.4394], ["N", 0.0, 0.0, 0.4394], ["N", 0.1667, 0.3333, 0.4394], ["N", 0.3333, 0.6667, 0.4394], ["N", 0.3333, 0.1667, 0.4394], ["N", 0.5, 0.5, 0.4394], ["N", 0.6667, 0.8333, 0.4394], ["N", 0.5, 0.0, 0.4394], ["N", 0.6667, 0.3333, 0.4394], ["N", 0.8333, 0.6667, 0.4394], ["N", 0.8333, 0.1667, 0.4394], ["Ga", 0.0, 0.5, 0.3956], ["Ga", 0.1667, 0.8333, 0.3956], ["Ga", 0.0, 0.0, 0.3956], ["Ga", 0.1667, 0.3333, 0.3956], ["Ga", 0.3333, 0.6667, 0.3956], ["Ga", 0.3333, 0.1667, 0.3956], ["Ga", 0.5, 0.5, 0.3956], ["Ga", 0.6667, 0.8333, 0.3956], ["Ga", 0.5, 0.0, 0.3956], ["Ga", 0.6667, 0.3333, 0.3956], ["Ga", 0.8333, 0.6667, 0.3956], ["Ga", 0.8333, 0.1667, 0.3956], ["N", 0.1667, 0.6667, 0.3812], ["N", 0.3333, 1.0, 0.3812], ["N", 0.1667, 0.1667, 0.3812], ["N", 0.3333, 0.5, 0.3812], ["N", 0.5, 0.8333, 0.3812], ["N", 0.5, 0.3333, 0.3812], ["N", 0.6667, 0.6667, 0.3812], ["N", 0.8333, 1.0, 0.3812], ["N", 0.6667, 0.1667, 0.3812], ["N", 0.8333, 0.5, 0.3812], ["N", 0.0, 0.8333, 0.3812], ["N", 1.0, 0.3333, 0.3812], ["H", 0.3333, 1.0, 0.3584], ["H", 0.1667, 0.1667, 0.3584], ["H", 0.3333, 0.5, 0.3584], ["H", 0.5, 0.8333, 0.3584], ["H", 0.6667, 0.6667, 0.3584], ["H", 0.6667, 0.1667, 0.3584], ["H", 0.8333, 0.5, 0.3584], ["H", 0.0, 0.8333, 0.3584], ["H", 1.0, 0.3333, 0.3584], ["Ga", 0.9989, 0.5008, 0.9989], ["Ga", 0.1611, 0.8267, 0.9977], ["Ga", 0.0076, 0.0038, 0.0054], ["Ga", 0.1638, 0.3358, 0.0008], ["Ga", 0.3371, 0.6709, 0.0021], ["Ga", 0.3361, 0.1727, 0.0004], ["Ga", 0.4966, 0.4985, 0.0013], ["Ga", 0.6666, 0.8331, 0.9995], ["Ga", 0.5026, 0.0068, 0.9989], ["Ga", 0.6686, 0.3356, 0.9978], ["Ga", 0.8292, 0.6686, 0.0024], ["Ga", 0.8353, 0.1668, 0.9995], ["N", 0.1667, 0.6668, 0.0144], ["N", 0.3306, 0.9995, 0.0122], ["N", 0.1728, 0.1753, 0.016], ["N", 0.33, 0.5013, 0.0151], ["N", 0.5039, 0.8403, 0.0142], ["N", 0.5037, 0.3339, 0.0145], ["N", 0.6619, 0.6675, 0.0156], ["N", 0.8339, 0.9999, 0.0142], ["N", 0.6701, 0.1695, 0.0134], ["N", 0.8329, 0.5014, 0.0137], ["N", 0.0007, 0.8318, 0.0155], ["N", 0.9974, 0.3335, 0.0145], ["Ga", 0.1662, 0.6667, 0.058], ["Ga", 0.3327, 0.9994, 0.0571], ["Ga", 0.1688, 0.1691, 0.0592], ["Ga", 0.3328, 0.5, 0.0585], ["Ga", 0.501, 0.8348, 0.0581], ["Ga", 0.5012, 0.3333, 0.058], ["Ga", 0.6659, 0.667, 0.0587], ["Ga", 0.8323, 1.0, 0.0583], ["Ga", 0.6672, 0.1674, 0.0575], ["Ga", 0.8331, 0.4993, 0.0577], ["Ga", 0.0007, 0.8322, 0.0589], ["Ga", 0.9997, 0.3335, 0.0581], ["N", 0.0, 0.5, 0.0725], ["N", 0.1667, 0.8333, 0.0725], ["N", 0.0, 0.0, 0.0725], ["N", 0.1667, 0.3333, 0.0725], ["N", 0.3333, 0.6667, 0.0725], ["N", 0.3333, 0.1667, 0.0725], ["N", 0.5, 0.5, 0.0725], ["N", 0.6667, 0.8333, 0.0725], ["N", 0.5, 0.0, 0.0725], ["N", 0.6667, 0.3333, 0.0725], ["N", 0.8333, 0.6667, 0.0725], ["N", 0.8333, 0.1667, 0.0725], ["Ga", 0.0, 0.5, 0.1163], ["Ga", 0.1667, 0.8333, 0.1163], ["Ga", 0.0, 0.0, 0.1163], ["Ga", 0.1667, 0.3333, 0.1163], ["Ga", 0.3333, 0.6667, 0.1163], ["Ga", 0.3333, 0.1667, 0.1163], ["Ga", 0.5, 0.5, 0.1163], ["Ga", 0.6667, 0.8333, 0.1163], ["Ga", 0.5, 0.0, 0.1163], ["Ga", 0.6667, 0.3333, 0.1163], ["Ga", 0.8333, 0.6667, 0.1163], ["Ga", 0.8333, 0.1667, 0.1163], ["N", 0.1667, 0.6667, 0.1306], ["N", 0.3333, 1.0, 0.1306], ["N", 0.1667, 0.1667, 0.1306], ["N", 0.3333, 0.5, 0.1306], ["N", 0.5, 0.8333, 0.1306], ["N", 0.5, 0.3333, 0.1306], ["N", 0.6667, 0.6667, 0.1306], ["N", 0.8333, 1.0, 0.1306], ["N", 0.6667, 0.1667, 0.1306], ["N", 0.8333, 0.5, 0.1306], ["N", 0.0, 0.8333, 0.1306], ["N", 1.0, 0.3333, 0.1306], ["Ga", 0.1667, 0.6667, 0.1744], ["Ga", 0.3333, 1.0, 0.1744], ["Ga", 0.1667, 0.1667, 0.1744], ["Ga", 0.3333, 0.5, 0.1744], ["Ga", 0.5, 0.8333, 0.1744], ["Ga", 0.5, 0.3333, 0.1744], ["Ga", 0.6667, 0.6667, 0.1744], ["Ga", 0.8333, 1.0, 0.1744], ["Ga", 0.6667, 0.1667, 0.1744], ["Ga", 0.8333, 0.5, 0.1744], ["Ga", 0.0, 0.8333, 0.1744], ["Ga", 1.0, 0.3333, 0.1744], ["N", 0.0, 0.5, 0.1888], ["N", 0.1667, 0.8333, 0.1888], ["N", 0.0, 0.0, 0.1888], ["N", 0.1667, 0.3333, 0.1888], ["N", 0.3333, 0.6667, 0.1888], ["N", 0.3333, 0.1667, 0.1888], ["N", 0.5, 0.5, 0.1888], ["N", 0.6667, 0.8333, 0.1888], ["N", 0.5, 0.0, 0.1888], ["N", 0.6667, 0.3333, 0.1888], ["N", 0.8333, 0.6667, 0.1888], ["N", 0.8333, 0.1667, 0.1888], ["Ga", 0.0, 0.5, 0.2326], ["Ga", 0.1667, 0.8333, 0.2326], ["Ga", 0.0, 0.0, 0.2326], ["Ga", 0.1667, 0.3333, 0.2326], ["Ga", 0.3333, 0.6667, 0.2326], ["Ga", 0.3333, 0.1667, 0.2326], ["Ga", 0.5, 0.5, 0.2326], ["Ga", 0.6667, 0.8333, 0.2326], ["Ga", 0.5, 0.0, 0.2326], ["Ga", 0.6667, 0.3333, 0.2326], ["Ga", 0.8333, 0.6667, 0.2326], ["Ga", 0.8333, 0.1667, 0.2326], ["N", 0.1667, 0.6667, 0.2469], ["N", 0.3333, 1.0, 0.2469], ["N", 0.1667, 0.1667, 0.2469], ["N", 0.3333, 0.5, 0.2469], ["N", 0.5, 0.8333, 0.2469], ["N", 0.5, 0.3333, 0.2469], ["N", 0.6667, 0.6667, 0.2469], ["N", 0.8333, 1.0, 0.2469], ["N", 0.6667, 0.1667, 0.2469], ["N", 0.8333, 0.5, 0.2469], ["N", 0.0, 0.8333, 0.2469], ["N", 1.0, 0.3333, 0.2469], ["H", 0.3333, 1.0, 0.2697], ["H", 0.1667, 0.1667, 0.2697], ["H", 0.3333, 0.5, 0.2697], ["H", 0.5, 0.8333, 0.2697], ["H", 0.6667, 0.6667, 0.2697], ["H", 0.6667, 0.1667, 0.2697], ["H", 0.8333, 0.5, 0.2697], ["H", 0.0, 0.8333, 0.2697], ["H", 1.0, 0.3333, 0.2697], ["O", 0.3649, 0.3111, 0.7805], ["Zr", 0.1862, 0.9965, 0.9355], ["Zr", 0.6185, 0.6282, 0.9341], ["O", 0.976, 0.356, 0.715], ["Zr", 0.3077, 0.3383, 0.9341], ["O", 0.7371, 0.1063, 0.8427], ["O", 0.3227, 0.1816, 0.9582], ["Zr", 0.609, 0.1989, 0.8436], ["O", 0.6678, 0.8531, 0.6667], ["O", 0.4969, 0.2825, 0.7301], ["O", 0.5405, 0.2852, 0.8119], ["O", 0.1024, 0.457, 0.7701], ["Al", 0.847, 0.5424, 0.8248], ["N", 0.1362, 0.8009, 0.9548], ["Zr", 0.3657, 0.5912, 0.8779], ["N", 0.9687, 0.8778, 0.7285], ["O", 0.2254, 0.0229, 0.7817], ["Zr", 0.5163, 0.8654, 0.9335], ["O", 0.864, 0.1644, 0.9566], ["N", 0.3428, 0.6904, 0.6698], ["O", 0.8035, 0.3916, 0.8478], ["N", 0.6732, 0.8383, 0.9553], ["Zr", 0.509, 0.4737, 0.8077], ["Zr", 0.9272, 0.6878, 0.9267], ["O", 0.8721, 0.3205, 0.9078], ["N", 0.6483, 0.6352, 0.7805], ["Zr", 0.5084, 0.8543, 0.6901], ["Zr", 0.2338, 0.3733, 0.7626], ["O", 0.6855, 0.3332, 0.673], ["O", 0.3551, 0.7522, 0.7246], ["O", 0.3034, 0.9708, 0.9043], ["Zr", 0.2582, 0.8412, 0.8724], ["O", 0.3215, 0.0188, 0.7276], ["O", 0.0786, 0.2084, 0.7853], ["O", 0.2941, 0.6784, 0.8447], ["N", 0.8192, 0.9886, 0.7905], ["Zr", 0.7591, 0.7888, 0.8127], ["O", 0.5871, 0.0557, 0.7217], ["O", 0.0676, 0.6566, 0.8973], ["N", 0.0861, 0.7048, 0.7343], ["O", 0.8087, 0.4621, 0.7195], ["Al", 0.9898, 0.3328, 0.9399], ["N", 0.5745, 0.2617, 0.8839], ["O", 0.5857, 0.8072, 0.8356], ["O", 0.7027, 0.6323, 0.7238], ["N", 0.7368, 0.5769, 0.9058], ["O", 0.1573, 0.2073, 0.7277], ["Zr", 0.4261, 0.1706, 0.77], ["Zr", 0.0388, 0.0268, 0.8752], ["O", 0.18, 0.3281, 0.671], ["Zr", 0.3498, 0.345, 0.6945], ["N", 0.7066, 0.5777, 0.835], ["Zr", 0.6556, 0.2131, 0.9215], ["Zr", 0.7023, 0.9367, 0.8707], ["O", 0.6689, 0.3203, 0.9567], ["N", 0.0112, 0.4936, 0.9569], ["O", 0.0321, 0.1511, 0.8446], ["Zr", 0.5011, 0.1567, 0.6965], ["Zr", 0.1816, 0.6428, 0.9357], ["O", 0.64, 0.8358, 0.7236], ["Zr", 0.9891, 0.0191, 0.7624], ["Al", 0.8595, 0.3655, 0.6868], ["N", 0.5248, 0.4698, 0.6736], ["Zr", 0.6874, 0.0193, 0.756], ["N", 0.1741, 0.4752, 0.9009], ["Zr", 0.2756, 0.839, 0.7499], ["Zr", 0.1456, 0.9659, 0.6961], ["O", 0.3731, 0.4844, 0.7289], ["Zr", 0.9992, 0.1851, 0.6958], ["Zr", 0.8057, 0.8233, 0.6945], ["O", 0.4372, 0.9759, 0.8469], ["O", 0.147, 0.9367, 0.8525], ["Zr", 0.6019, 0.4647, 0.8742], ["N", 0.9916, 0.0098, 0.6739], ["O", 0.5345, 0.8289, 0.7744], ["O", 0.0456, 0.4011, 0.8353], ["O", 0.8729, 0.0717, 0.7319], ["N", 0.4689, 0.4825, 0.9602], ["N", 0.3277, 0.1512, 0.6751], ["Zr", 0.9218, 0.1807, 0.8144], ["O", 0.8037, 0.6763, 0.9615], ["O", 0.8538, 0.2092, 0.6694], ["Zr", 0.907, 0.4069, 0.7535], ["O", 0.1889, 0.1588, 0.9061], ["O", 0.3511, 0.7596, 0.9018], ["O", 0.0306, 0.6506, 0.8391], ["O", 0.5043, 0.0396, 0.7843], ["O", 0.5251, 0.0258, 0.9566], ["O", 0.8806, 0.0521, 0.8983], ["Zr", 0.875, 0.9823, 0.9397], ["Zr", 0.5304, 0.6607, 0.7497], ["N", 0.9191, 0.5458, 0.7867], ["N", 0.8236, 0.6767, 0.6718], ["O", 0.5748, 0.7504, 0.8987], ["O", 0.9959, 0.507, 0.6672], ["O", 0.5046, 0.0124, 0.6667], ["N", 0.2463, 0.7825, 0.7958], ["O", 0.4324, 0.4877, 0.848], ["O", 0.1462, 0.3339, 0.9574], ["O", 0.841, 0.8799, 0.8549], ["O", 0.45, 0.4768, 0.9029], ["Al", 0.6984, 0.5165, 0.6924], ["O", 0.6252, 0.0223, 0.903], ["Zr", 0.1635, 0.6604, 0.6912], ["Zr", 0.0005, 0.4598, 0.8753], ["Zr", 0.4498, 0.8533, 0.8128], ["N", 0.1624, 0.8245, 0.6715], ["O", 0.3588, 0.7028, 0.9602], ["O", 0.3721, 0.5471, 0.787], ["Zr", 0.1233, 0.5724, 0.8073], ["Zr", 0.8878, 0.6848, 0.7499], ["N", 0.9424, 0.8258, 0.7895], ["Zr", 0.1174, 0.8629, 0.8102], ["N", 0.982, 0.8839, 0.9143], ["O", 0.8036, 0.2254, 0.7758], ["O", 0.0377, 0.0225, 0.9647]]}, "structure_after_r2scan": {"lattice_angstrom": [[9.567, 5.524, 0.0], [-9.567, 5.524, 0.0], [0.0, 0.0, 44.669]], "sites_fractional": [["Ga", 0.0011, 0.5008, 0.6255], ["Ga", 0.167, 0.8318, 0.6284], ["Ga", 0.999, 0.9978, 0.6307], ["Ga", 0.1673, 0.3326, 0.6268], ["Ga", 0.3346, 0.6657, 0.6277], ["Ga", 0.333, 0.1622, 0.6318], ["Ga", 0.5073, 0.4989, 0.6317], ["Ga", 0.6679, 0.8335, 0.6256], ["Ga", 0.4996, 0.9999, 0.6261], ["Ga", 0.6663, 0.3317, 0.6286], ["Ga", 0.8354, 0.6689, 0.6299], ["Ga", 0.8337, 0.1679, 0.6269], ["N", 0.1674, 0.6662, 0.6127], ["N", 0.333, 0.0003, 0.614], ["N", 0.168, 0.1639, 0.6151], ["N", 0.3383, 0.4981, 0.6148], ["N", 0.5012, 0.8345, 0.6127], ["N", 0.4992, 0.3284, 0.6151], ["N", 0.666, 0.6649, 0.6138], ["N", 0.8362, 0.0024, 0.6137], ["N", 0.6677, 0.1678, 0.6136], ["N", 0.8314, 0.4985, 0.6141], ["N", 0.0009, 0.8342, 0.6141], ["N", 0.0021, 0.3336, 0.6129], ["Ga", 0.1672, 0.6674, 0.5696], ["Ga", 0.3326, 0.0006, 0.5703], ["Ga", 0.167, 0.1653, 0.5709], ["Ga", 0.3351, 0.5, 0.5707], ["Ga", 0.5, 0.8334, 0.5695], ["Ga", 0.4992, 0.3324, 0.5711], ["Ga", 0.6661, 0.6653, 0.5704], ["Ga", 0.8347, 0.0005, 0.57], ["Ga", 0.6669, 0.1674, 0.5698], ["Ga", 0.8324, 0.5002, 0.5702], ["Ga", 0.9997, 0.8335, 0.5707], ["Ga", 0.0007, 0.3335, 0.5694], ["N", 0.0, 0.5, 0.5557], ["N", 0.1667, 0.8333, 0.5557], ["N", 0.0, 0.0, 0.5557], ["N", 0.1667, 0.3333, 0.5557], ["N", 0.3333, 0.6667, 0.5557], ["N", 0.3333, 0.1667, 0.5557], ["N", 0.5, 0.5, 0.5557], ["N", 0.6667, 0.8333, 0.5557], ["N", 0.5, 0.0, 0.5557], ["N", 0.6667, 0.3333, 0.5557], ["N", 0.8333, 0.6667, 0.5557], ["N", 0.8333, 0.1667, 0.5557], ["Ga", 0.0, 0.5, 0.5118], ["Ga", 0.1667, 0.8333, 0.5118], ["Ga", 0.0, 0.0, 0.5118], ["Ga", 0.1667, 0.3333, 0.5118], ["Ga", 0.3333, 0.6667, 0.5118], ["Ga", 0.3333, 0.1667, 0.5118], ["Ga", 0.5, 0.5, 0.5118], ["Ga", 0.6667, 0.8333, 0.5118], ["Ga", 0.5, 0.0, 0.5118], ["Ga", 0.6667, 0.3333, 0.5118], ["Ga", 0.8333, 0.6667, 0.5118], ["Ga", 0.8333, 0.1667, 0.5118], ["N", 0.1667, 0.6667, 0.4975], ["N", 0.3333, 1.0, 0.4975], ["N", 0.1667, 0.1667, 0.4975], ["N", 0.3333, 0.5, 0.4975], ["N", 0.5, 0.8333, 0.4975], ["N", 0.5, 0.3333, 0.4975], ["N", 0.6667, 0.6667, 0.4975], ["N", 0.8333, 1.0, 0.4975], ["N", 0.6667, 0.1667, 0.4975], ["N", 0.8333, 0.5, 0.4975], ["N", 0.0, 0.8333, 0.4975], ["N", 1.0, 0.3333, 0.4975], ["Ga", 0.1667, 0.6667, 0.4537], ["Ga", 0.3333, 1.0, 0.4537], ["Ga", 0.1667, 0.1667, 0.4537], ["Ga", 0.3333, 0.5, 0.4537], ["Ga", 0.5, 0.8333, 0.4537], ["Ga", 0.5, 0.3333, 0.4537], ["Ga", 0.6667, 0.6667, 0.4537], ["Ga", 0.8333, 1.0, 0.4537], ["Ga", 0.6667, 0.1667, 0.4537], ["Ga", 0.8333, 0.5, 0.4537], ["Ga", 0.0, 0.8333, 0.4537], ["Ga", 1.0, 0.3333, 0.4537], ["N", 0.0, 0.5, 0.4394], ["N", 0.1667, 0.8333, 0.4394], ["N", 0.0, 0.0, 0.4394], ["N", 0.1667, 0.3333, 0.4394], ["N", 0.3333, 0.6667, 0.4394], ["N", 0.3333, 0.1667, 0.4394], ["N", 0.5, 0.5, 0.4394], ["N", 0.6667, 0.8333, 0.4394], ["N", 0.5, 0.0, 0.4394], ["N", 0.6667, 0.3333, 0.4394], ["N", 0.8333, 0.6667, 0.4394], ["N", 0.8333, 0.1667, 0.4394], ["Ga", 0.0, 0.5, 0.3956], ["Ga", 0.1667, 0.8333, 0.3956], ["Ga", 0.0, 0.0, 0.3956], ["Ga", 0.1667, 0.3333, 0.3956], ["Ga", 0.3333, 0.6667, 0.3956], ["Ga", 0.3333, 0.1667, 0.3956], ["Ga", 0.5, 0.5, 0.3956], ["Ga", 0.6667, 0.8333, 0.3956], ["Ga", 0.5, 0.0, 0.3956], ["Ga", 0.6667, 0.3333, 0.3956], ["Ga", 0.8333, 0.6667, 0.3956], ["Ga", 0.8333, 0.1667, 0.3956], ["N", 0.1667, 0.6667, 0.3812], ["N", 0.3333, 1.0, 0.3812], ["N", 0.1667, 0.1667, 0.3812], ["N", 0.3333, 0.5, 0.3812], ["N", 0.5, 0.8333, 0.3812], ["N", 0.5, 0.3333, 0.3812], ["N", 0.6667, 0.6667, 0.3812], ["N", 0.8333, 1.0, 0.3812], ["N", 0.6667, 0.1667, 0.3812], ["N", 0.8333, 0.5, 0.3812], ["N", 0.0, 0.8333, 0.3812], ["N", 1.0, 0.3333, 0.3812], ["H", 0.3333, 1.0, 0.3584], ["H", 0.1667, 0.1667, 0.3584], ["H", 0.3333, 0.5, 0.3584], ["H", 0.5, 0.8333, 0.3584], ["H", 0.6667, 0.6667, 0.3584], ["H", 0.6667, 0.1667, 0.3584], ["H", 0.8333, 0.5, 0.3584], ["H", 0.0, 0.8333, 0.3584], ["H", 1.0, 0.3333, 0.3584], ["Ga", 0.9981, 0.5008, 0.9982], ["Ga", 0.1596, 0.827, 0.9972], ["Ga", 0.0061, 0.0044, 0.005], ["Ga", 0.1627, 0.3359, 0.0002], ["Ga", 0.336, 0.6718, 0.002], ["Ga", 0.335, 0.1732, 0.9999], ["Ga", 0.4948, 0.4982, 0.0005], ["Ga", 0.6654, 0.8334, 0.999], ["Ga", 0.5025, 0.0078, 0.9987], ["Ga", 0.6683, 0.3362, 0.9975], ["Ga", 0.8276, 0.6681, 0.0018], ["Ga", 0.8352, 0.1689, 0.9987], ["N", 0.1657, 0.6673, 0.0142], ["N", 0.33, 0.0002, 0.012], ["N", 0.1719, 0.1756, 0.0158], ["N", 0.3287, 0.5015, 0.0149], ["N", 0.5032, 0.8409, 0.0141], ["N", 0.5029, 0.3341, 0.0142], ["N", 0.6607, 0.6674, 0.0152], ["N", 0.8331, 0.0016, 0.0138], ["N", 0.6702, 0.1704, 0.0133], ["N", 0.8326, 0.502, 0.0136], ["N", 0.9989, 0.8321, 0.0151], ["N", 0.997, 0.3338, 0.0142], ["Ga", 0.1659, 0.6667, 0.0577], ["Ga", 0.3325, 0.9994, 0.0569], ["Ga", 0.1687, 0.1693, 0.0589], ["Ga", 0.3325, 0.4999, 0.0583], ["Ga", 0.501, 0.8349, 0.0579], ["Ga", 0.5011, 0.3334, 0.0578], ["Ga", 0.6656, 0.6669, 0.0584], ["Ga", 0.832, 0.0003, 0.058], ["Ga", 0.6674, 0.1675, 0.0574], ["Ga", 0.8331, 0.4995, 0.0575], ["Ga", 0.0003, 0.832, 0.0585], ["Ga", 0.9995, 0.3335, 0.0578], ["N", 0.0, 0.5, 0.0725], ["N", 0.1667, 0.8333, 0.0725], ["N", 0.0, 0.0, 0.0725], ["N", 0.1667, 0.3333, 0.0725], ["N", 0.3333, 0.6667, 0.0725], ["N", 0.3333, 0.1667, 0.0725], ["N", 0.5, 0.5, 0.0725], ["N", 0.6667, 0.8333, 0.0725], ["N", 0.5, 0.0, 0.0725], ["N", 0.6667, 0.3333, 0.0725], ["N", 0.8333, 0.6667, 0.0725], ["N", 0.8333, 0.1667, 0.0725], ["Ga", 0.0, 0.5, 0.1163], ["Ga", 0.1667, 0.8333, 0.1163], ["Ga", 0.0, 0.0, 0.1163], ["Ga", 0.1667, 0.3333, 0.1163], ["Ga", 0.3333, 0.6667, 0.1163], ["Ga", 0.3333, 0.1667, 0.1163], ["Ga", 0.5, 0.5, 0.1163], ["Ga", 0.6667, 0.8333, 0.1163], ["Ga", 0.5, 0.0, 0.1163], ["Ga", 0.6667, 0.3333, 0.1163], ["Ga", 0.8333, 0.6667, 0.1163], ["Ga", 0.8333, 0.1667, 0.1163], ["N", 0.1667, 0.6667, 0.1306], ["N", 0.3333, 1.0, 0.1306], ["N", 0.1667, 0.1667, 0.1306], ["N", 0.3333, 0.5, 0.1306], ["N", 0.5, 0.8333, 0.1306], ["N", 0.5, 0.3333, 0.1306], ["N", 0.6667, 0.6667, 0.1306], ["N", 0.8333, 1.0, 0.1306], ["N", 0.6667, 0.1667, 0.1306], ["N", 0.8333, 0.5, 0.1306], ["N", 0.0, 0.8333, 0.1306], ["N", 1.0, 0.3333, 0.1306], ["Ga", 0.1667, 0.6667, 0.1744], ["Ga", 0.3333, 1.0, 0.1744], ["Ga", 0.1667, 0.1667, 0.1744], ["Ga", 0.3333, 0.5, 0.1744], ["Ga", 0.5, 0.8333, 0.1744], ["Ga", 0.5, 0.3333, 0.1744], ["Ga", 0.6667, 0.6667, 0.1744], ["Ga", 0.8333, 1.0, 0.1744], ["Ga", 0.6667, 0.1667, 0.1744], ["Ga", 0.8333, 0.5, 0.1744], ["Ga", 0.0, 0.8333, 0.1744], ["Ga", 1.0, 0.3333, 0.1744], ["N", 0.0, 0.5, 0.1888], ["N", 0.1667, 0.8333, 0.1888], ["N", 0.0, 0.0, 0.1888], ["N", 0.1667, 0.3333, 0.1888], ["N", 0.3333, 0.6667, 0.1888], ["N", 0.3333, 0.1667, 0.1888], ["N", 0.5, 0.5, 0.1888], ["N", 0.6667, 0.8333, 0.1888], ["N", 0.5, 0.0, 0.1888], ["N", 0.6667, 0.3333, 0.1888], ["N", 0.8333, 0.6667, 0.1888], ["N", 0.8333, 0.1667, 0.1888], ["Ga", 0.0, 0.5, 0.2326], ["Ga", 0.1667, 0.8333, 0.2326], ["Ga", 0.0, 0.0, 0.2326], ["Ga", 0.1667, 0.3333, 0.2326], ["Ga", 0.3333, 0.6667, 0.2326], ["Ga", 0.3333, 0.1667, 0.2326], ["Ga", 0.5, 0.5, 0.2326], ["Ga", 0.6667, 0.8333, 0.2326], ["Ga", 0.5, 0.0, 0.2326], ["Ga", 0.6667, 0.3333, 0.2326], ["Ga", 0.8333, 0.6667, 0.2326], ["Ga", 0.8333, 0.1667, 0.2326], ["N", 0.1667, 0.6667, 0.2469], ["N", 0.3333, 1.0, 0.2469], ["N", 0.1667, 0.1667, 0.2469], ["N", 0.3333, 0.5, 0.2469], ["N", 0.5, 0.8333, 0.2469], ["N", 0.5, 0.3333, 0.2469], ["N", 0.6667, 0.6667, 0.2469], ["N", 0.8333, 1.0, 0.2469], ["N", 0.6667, 0.1667, 0.2469], ["N", 0.8333, 0.5, 0.2469], ["N", 0.0, 0.8333, 0.2469], ["N", 1.0, 0.3333, 0.2469], ["H", 0.3333, 1.0, 0.2697], ["H", 0.1667, 0.1667, 0.2697], ["H", 0.3333, 0.5, 0.2697], ["H", 0.5, 0.8333, 0.2697], ["H", 0.6667, 0.6667, 0.2697], ["H", 0.6667, 0.1667, 0.2697], ["H", 0.8333, 0.5, 0.2697], ["H", 0.0, 0.8333, 0.2697], ["H", 1.0, 0.3333, 0.2697], ["O", 0.3474, 0.309, 0.7791], ["Zr", 0.1782, 0.9962, 0.9358], ["Zr", 0.6147, 0.6283, 0.9341], ["O", 0.9398, 0.3194, 0.7174], ["Zr", 0.3007, 0.3357, 0.9332], ["O", 0.7214, 0.0902, 0.8405], ["O", 0.3165, 0.1815, 0.958], ["Zr", 0.6004, 0.1876, 0.8445], ["O", 0.6678, 0.8481, 0.6673], ["O", 0.5471, 0.2587, 0.7383], ["O", 0.5185, 0.2618, 0.8125], ["O", 0.0181, 0.3643, 0.774], ["Al", 0.832, 0.5182, 0.8218], ["N", 0.1325, 0.8017, 0.9543], ["Zr", 0.3614, 0.5925, 0.8777], ["N", 0.9635, 0.8658, 0.728], ["O", 0.1833, 0.0046, 0.7821], ["Zr", 0.5123, 0.8663, 0.9332], ["O", 0.8613, 0.1695, 0.9552], ["N", 0.3374, 0.6801, 0.6691], ["O", 0.7966, 0.3692, 0.8443], ["N", 0.6704, 0.8376, 0.9551], ["Zr", 0.4927, 0.4487, 0.8102], ["Zr", 0.9226, 0.6841, 0.926], ["O", 0.8734, 0.325, 0.9062], ["N", 0.5797, 0.6211, 0.7849], ["Zr", 0.5027, 0.8383, 0.6899], ["Zr", 0.1926, 0.3393, 0.7612], ["O", 0.6796, 0.328, 0.6734], ["O", 0.3428, 0.7184, 0.7242], ["O", 0.3012, 0.9788, 0.9049], ["Zr", 0.2502, 0.8442, 0.8742], ["O", 0.312, 0.0234, 0.7299], ["O", 0.0667, 0.172, 0.7866], ["O", 0.2774, 0.6732, 0.8464], ["N", 0.8001, 0.962, 0.79], ["Zr", 0.7373, 0.7644, 0.8129], ["O", 0.5347, 0.9964, 0.7247], ["O", 0.0645, 0.6587, 0.8962], ["N", 0.1082, 0.7254, 0.7316], ["O", 0.8208, 0.4641, 0.7168], ["Al", 0.9925, 0.3383, 0.9377], ["N", 0.575, 0.2612, 0.8847], ["O", 0.5638, 0.7929, 0.8369], ["O", 0.7134, 0.6173, 0.7247], ["N", 0.733, 0.5789, 0.9047], ["O", 0.1417, 0.1962, 0.7256], ["Zr", 0.4024, 0.1561, 0.7719], ["Zr", 0.0258, 0.0154, 0.8745], ["O", 0.1605, 0.317, 0.6694], ["Zr", 0.3314, 0.3437, 0.6915], ["N", 0.6904, 0.551, 0.8328], ["Zr", 0.662, 0.2147, 0.9219], ["Zr", 0.6938, 0.931, 0.8693], ["O", 0.6704, 0.3234, 0.9565], ["N", 0.0076, 0.4938, 0.9562], ["O", 0.0014, 0.1317, 0.8442], ["Zr", 0.4904, 0.1394, 0.6996], ["Zr", 0.1783, 0.6433, 0.9355], ["O", 0.6172, 0.7991, 0.7246], ["Zr", 0.9775, 0.9821, 0.7649], ["Al", 0.8567, 0.3594, 0.6868], ["N", 0.5171, 0.4677, 0.6741], ["Zr", 0.6799, 0.9846, 0.7555], ["N", 0.1678, 0.4733, 0.9014], ["Zr", 0.309, 0.8466, 0.7506], ["Zr", 0.138, 0.9515, 0.698], ["O", 0.3483, 0.457, 0.7292], ["Zr", 0.9801, 0.163, 0.6954], ["Zr", 0.7946, 0.8043, 0.6964], ["O", 0.4242, 0.9683, 0.8477], ["O", 0.1281, 0.9179, 0.8521], ["Zr", 0.5945, 0.4573, 0.8752], ["N", 0.9853, 0.9951, 0.674], ["O", 0.4925, 0.8198, 0.7735], ["O", 0.0468, 0.3933, 0.8343], ["O", 0.8534, 0.0381, 0.73], ["N", 0.4632, 0.4824, 0.9595], ["N", 0.3286, 0.1518, 0.677], ["Zr", 0.9121, 0.1747, 0.8117], ["O", 0.7973, 0.6682, 0.9609], ["O", 0.8483, 0.2029, 0.6682], ["Zr", 0.8411, 0.3515, 0.7538], ["O", 0.1775, 0.155, 0.9052], ["O", 0.346, 0.7613, 0.9024], ["O", 0.0102, 0.6234, 0.8356], ["O", 0.4408, 0.0077, 0.7861], ["O", 0.5274, 0.0276, 0.9567], ["O", 0.8705, 0.0428, 0.8974], ["Zr", 0.8692, 0.9849, 0.9393], ["Zr", 0.4708, 0.6401, 0.7512], ["N", 0.8948, 0.5155, 0.7825], ["N", 0.8178, 0.6666, 0.6711], ["O", 0.5648, 0.7454, 0.8995], ["O", 0.9979, 0.498, 0.6676], ["O", 0.509, 0.0095, 0.668], ["N", 0.2222, 0.7602, 0.7938], ["O", 0.4161, 0.48, 0.8475], ["O", 0.1424, 0.3324, 0.9572], ["O", 0.8233, 0.8608, 0.8546], ["O", 0.4443, 0.4729, 0.9024], ["Al", 0.695, 0.5064, 0.6919], ["O", 0.6204, 0.0206, 0.9023], ["Zr", 0.1608, 0.6587, 0.6914], ["Zr", 0.0017, 0.4623, 0.8723], ["Zr", 0.4207, 0.8346, 0.8153], ["N", 0.1666, 0.8249, 0.6707], ["O", 0.3543, 0.706, 0.9604], ["O", 0.281, 0.5369, 0.7808], ["Zr", 0.1038, 0.542, 0.8012], ["Zr", 0.9035, 0.6659, 0.7455], ["N", 0.9147, 0.7862, 0.7885], ["Zr", 0.097, 0.8372, 0.8097], ["N", 0.9744, 0.8808, 0.9143], ["O", 0.7438, 0.1726, 0.7764], ["O", 0.0316, 0.0231, 0.9644]]}, "definitions": "The barrier for holes is the channel's valence edge less the insulator's, and that for electrons is the insulator's conduction edge less the channel's. By our own rule, the glass's valence edge passes over one filled level for every 20 anions, which in oxides usually puts it 0.2 to 0.7 eV under the highest, and with nitrogen can put it further. Its conduction edge passes over up to as many empty levels that are spread over fewer than ten atoms.", "run_times": ["r²SCAN and HSE06 on the channel's crystal (4 atoms): 11 s on 16 vCPUs (Intel Xeon).", "melt, quench and vibrations of the glass with PET-MAD, 6 runs (105 atoms): 1,179 to 2,514 s each on 4 vCPUs (AMD EPYC, Intel Xeon).", "r²SCAN relaxation of the glass in the DFT code, 6 runs (105 atoms): 302 to 735 s each on 16 vCPUs (AMD EPYC, Intel Xeon).", "levels of the glass in the DFT code, once with HSE06 and twice with dielectric-dependent PBE0, 6 runs (105 atoms): 229 to 578 s each on 16 vCPUs (AMD EPYC, Intel Xeon).", "melt and quench of the insulator on the channel with PET-MAD, 10 runs (284 atoms): 726 to 1,392 s each on 16 vCPUs (AMD EPYC, Intel Xeon).", "r²SCAN relaxation of the stack in the DFT code, 10 runs (374 atoms): 342 to 961 s each on 16 vCPUs (AMD EPYC, Intel Xeon)."]}